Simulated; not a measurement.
{"formula": "Zr2ZnSi", "space_group": "Amm2", "property": "optical response and colour of a metal", "method": {"name": "r²SCAN", "program": "dft", "known_error": "In our tests on 21 metals, its reflectance near 633 nm missed the measured one by 4 percentage points in the median, but by 19 to 28 in copper, TiN and AuAl₂, and in an earlier test by 38 in VN."}, "notes": ["The spectrum is that of independent particles, without local fields or spin–orbit coupling. The free electrons' damping isn't calculated, but taken as 0.1 eV. The transitions between bands are smeared by 0.1 eV, and their lifetimes, which would smooth peaks and dips, are left out.", "A reflectance is a flat surface's at normal incidence, and the colour is that of its mirror reflection in daylight. They and ε are means over polarisations. The film is free-standing and has that mean ε, and the sunlight is AM1.5G. The sphere is far smaller than the wavelength, and a value for a range is a mean over photon energy.", "The lowest plasmon is taken as the first energy at which ε₁ rises through zero with an ε₂ under 2, or under 5 if that zero is sharp. The strongest peak of energy loss can lie far higher. Over 8 eV ε₁ often grazes zero, so the plasmon can be many eV wide, and another zero could have counted. Its energy hasn't been tested against measurement."], "structure": {"cell": {"a": 3.777, "b": 3.843, "c": 10.136}, "sites": [["Zr", "2a", 0, 0, 0], ["Zr", "2b", 0.5, 0, 0.2916], ["Zn", "2a", 0, 0, 0.7215], ["Si", "2b", 0.5, 0, 0.5689]], "relaxed_in": "r²SCAN", "starting_structure": "a calculated one from the Alexandria database"}, "values": {"unscreened_plasma_energy_of_free_electrons_eV": 3.86, "least_unscreened_plasma_energy_over_polarisations_eV": 3.13, "polarisation_of_plasmon_and_onset": "along a", "lowest_plasmon_eV": 16.62, "interband_onset_eV": null, "reflectance_percent": {"450 nm": 43, "550 nm": 46, "633 nm": 49, "650 nm": 49}, "permittivity_at_633_nm": {"ε1": 2.7, "ε2": 17}, "interband_ε2": {"0.5 eV": 39, "0.75 eV": 22, "1 eV": 21, "1.25 eV": 16, "1.5 eV": 22, "2 eV": 16, "3 eV": 12, "5 eV": 7.9}, "colour_CIELAB": {"L*": 73, "a*": 2, "b*": 3, "C*": 4}, "sunlight_absorbed_by_an_opaque_piece_percent": 50, "daylight_through_a_10_nm_film_percent": 30, "width_of_hyperbolic_range_eV": 0.0, "absorption_of_a_small_sphere_in_water_um2_per_um3": {"400 to 700 nm": 15, "700 to 1350 nm": 6.0}, "mean_interband_ε2_from_800_to_2500_nm": 22}, "ground_state": {"method": "r²SCAN", "program": "dft", "energy_above_hull_meV_per_atom": 41, "magnetic_order": "none"}, "notes_on_the_results": {"notes": ["The free electrons' plasma energy is 3.86 eV (4.9 along a, 3.1 along b and 3.3 along c). The plasmon is given for light polarised along a, where the crystal conducts best. That polarisation's ε₁ first rises through zero at 0.93 eV, but with an ε₂ of 20 that is too damped to count as a plasmon. The lowest zero that is sharp, or has little loss, is the plasmon at 16.62 eV.", "Up to 8 eV, the mean ε₂ of the transitions between bands has local peaks of 40 at 0.5 eV, 22 at 1.6 eV and 12 at 6.6 eV. For light polarised along a, the ε₂ of the transitions between bands is already over 1 at 0.3 eV, the lowest energy that is looked at, so no onset is given. A clear window, in which it stays under 1 just above the plasmon, is looked for only where the plasmon lies under 5 eV.", "At 633 nm, depending on the polarisation, it reflects 47% along a, 49% along b and 50% along c, a contrast of 3 points.", "The absorption of a small sphere of it in water has no strong, clear peak between 0.5 and 5 eV, but rises to 48 μm² per μm³ by 5 eV. The sphere's plasmon needs ε₁ near −3.5 and a small ε₂.", "From 0.70 eV to 1.57 eV, ε₁ is negative for one polarisation and positive for another, and that is the widest of several such stretches. But to count as hyperbolic it has to be larger in size than ε₂ in both, and no such range is 0.05 eV wide. Within that stretch it comes nearest at 0.85 eV, where ε is −7.7 + 17i along a, 7.7 + 21i along b and −9.2 + 30i along c."]}, "run_times": {"this_property": ["r²SCAN single point with independent-particle optics (4 atoms, 864 k-points, 432-point k-mesh for the optics, 54 bands, k·p interpolation between the k-points): 67 s on 4 vCPUs (Intel Xeon)."]}}